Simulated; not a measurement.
{"formula": "C6H5Cu2N5", "space_group": "P2_1/c", "property": "point defect", "of": {"defect": "O on N's site", "site": ["N", "4e", 0.2876, 0.0591, 0.7822]}, "method": {"name": "HSE06 supercell at one k-point, with the atoms held where r²SCAN+rVV10 left them after a search in PBEsol, and corrected for its size", "program": "VASP 6.6.1, with our DFT code for the band gap and the permittivities, and pydefect 0.10.1 for the correction"}, "notes": ["Charges from +1 to −1 were calculated, in a supercell of 144 atoms whose images lie 10.1 Å apart. There, at one mean-value k-point, away from Γ, VASP relaxed twelve defect structures with PBEsol, and then, with r²SCAN+rVV10, the best at each charge that the defect held. A relaxation stops, often at its first step in the second functional, once it is predicted to gain under 4 meV more in the first or 8 meV in the second, and that gain is counted. One that runs out of steps may have up to 50 meV left. The size correction (after Kumagai and Oba) uses a static permittivity of 3.9 to 5.3 by axis. Of three sites it is on the one that is lowest at a charge of +1, by 0.54 and 1.68 eV in PBEsol. Its other charges were started only there, and on another site its levels may differ. Of the five sites that N has, only three were calculated.", "Only the nearest neighbours are listed, so longer bonds may be left out.", "The remaining notes are on the crystal's structure and ground state.", "The gap in r²SCAN+rVV10 is typically 20 to 30% too narrow, by our tests."], "caution": "Some of these results are doubtful; see the notes after them.", "values": {"host_band_gap_eV": 3.0, "stable_charges": [1, 0], "further_charges_may_be_stable": true, "transition_levels": [{"charges": "+1/0", "above_valence_band_eV": 2.11, "below_conduction_band_eV": 0.9}]}, "structure": {"cell": {"a": 7.113, "b": 14.735, "c": 7.484, "beta": 92.36}, "sites": [["Cu", "4e", 0.0194, 0.0655, 0.0911], ["Cu", "4e", 0.4738, 0.0586, 0.6077], ["C", "4e", 0.0729, 0.7432, 0.9536], ["C", "4e", 0.1616, 0.0416, 0.8727], ["C", "4e", 0.1812, 0.6637, 0.935], ["C", "4e", 0.3242, 0.6731, 0.3616], ["C", "4e", 0.3388, 0.0466, 0.372], ["C", "4e", 0.4298, 0.7493, 0.8457], ["N", "4e", 0.1051, 0.239, 0.4923], ["N", "4e", 0.1456, 0.6749, 0.4137], ["N", "4e", 0.2089, 0.068, 0.2793], ["N", "4e", 0.2876, 0.0591, 0.7822], ["N", "4e", 0.3568, 0.6671, 0.8827], ["H", "4e", 0.1224, 0.5977, 0.9645], ["H", "4e", 0.1507, 0.1802, 0.4384], ["H", "4e", 0.1654, 0.2025, 0.9527], ["H", "4e", 0.382, 0.607, 0.3317], ["H", "4e", 0.4262, 0.2484, 0.1958]], "relaxed_in": "r²SCAN+rVV10", "starting_structure": "a measured one from the Crystallography Open Database"}, "ground_state": {"method": "r²SCAN+rVV10", "program": "our DFT code", "energy_above_hull_meV_per_atom": 219, "magnetic_order": "none"}, "notes_on_the_results": {"notes": ["VASP then ran HSE06 on two of the defect's structures and on the perfect cell, with the atoms held. Those are the states that were stable in r²SCAN or might become so, and the hybrid hasn't tested any other charge. The valence-band top is the perfect cell's highest level, moved by r²SCAN's step from its k-point to the true top, and the gap of 3.0 eV is HSE06's by our DFT code.", "As the Fermi level rises through the gap, the defect's charge goes from +1 to 0. (+1/0) lies 2.11 eV above the valence-band top and 0.90 eV below the conduction-band bottom. No negative state was found to be stable in the gap.", "Counting from the valence-band top, the study from r²SCAN+rVV10's energies, in the same gap, has (+1/0) at 2.00 eV.", "At a charge of +1, it has 1 C at 1.16 Å, where N had 1 C at 1.17 Å, and lies 0.3 Å off the site. At a charge of 0, with one unpaired electron and 57% of the atoms' spin on one C and one O, it has 1 C at 1.20 Å, where N had 1 C at 1.17 Å, and lies 0.3 Å off the site.", "At a charge of +1, HSE06 leaves a force of 1.1 eV/Å, net of any in the perfect cell, on an atom, so that state might gain up to some tenths of an eV by relaxing.", "At a charge of −1 the extra electrons spread widely from each of the search's usual starting structures that settled in PBEsol, whose conduction band lies too low. A DX centre isn't ruled out.", "HSE06 often makes so wide a gap too narrow, by a few tenths of an eV or, in the widest, by over 2 eV, so levels may lie further from one edge or both than is given, and one just inside the true gap may be missed.", "The remaining notes are on the crystal's structure and ground state.", "Its volume ends 7% smaller and its cell's c ends 7% shorter than in the measured structure from which it began."], "on_the_method": {"known_error": "Twenty donors' levels were 0.13 eV from measured ones on average, but the eight deeper than 0.1 eV were 0.3 off and the worst 1.2."}}, "run_times": {"this_property": ["Our DFT code, r²SCAN single point, 2 runs (72 atoms): 12 s (12 k-points) and 21 s (48 k-points) on 16 vCPUs (AMD EPYC).", "Our DFT code, r²SCAN single point with band energies, 4 runs (72 atoms): from 20 s (12 k-points, bands at 29 k-points) to 31 s (12 k-points, bands at 40 k-points) on 16 vCPUs, summing to 1.8 min.", "Our DFT code, HSE06 single point with band energies (72 atoms, 12 k-points, bands at 2 k-points): 4.9 min on 32 vCPUs (Intel Xeon).", "Our DFT code, r²SCAN DFPT Γ-point phonons, permittivity and Born charges with their ground state (72 atoms, 24 k-points, further k-points of its own for the field's response): 14 min on 16 vCPUs (Intel Xeon).", "pydefect, finite-size charge corrections, 12 runs: 2 to 4 s each on 4 vCPUs, summing to 30 s.", "Its runs, timed or not, include those on the perfect crystal, and the semilocal search for the defect's structures."]}}